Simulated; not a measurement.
{"material": "amorphous As₃₁Ge₅Se₆₄", "family": "selector and phase-change alloys", "design": {"base": "Se", "second": "As", "second_percent": 31, "third": "Ge", "third_percent": 5, "fourth": null, "fourth_percent": 0}, "nominal_atomic_percent": {"As": 31.0, "Ge": 5.0, "Se": 64.0}, "method": "A learned potential (a NEP) cooled 6 melts of about 100 atoms (starting temperature 1200 K) at 0.7 K/ps, under 0.3 GPa, and another, PET-MAD, annealed them. r²SCAN+rVV10 then relaxed each glass's atoms and volume at 0 K. The melts were cooled under a load, which was chosen to bring six trial glasses near their measured densities. So fast a quench leaves more disorder than a real glass has, and the composition may really crystallise or unmix. VASP then calculated the cells in r²SCAN+rVV10 at one k-point, without spin. A cell counts as relaxed if no force is over 0.15 eV/Å. A learned potential proposes how the ions follow a strain or a field, and directions in which it slides are pinned. That can leave one cell's modulus a fifth too high. The moduli are Voigt's averages, an upper bound. Neighbours are counted within 0.4 Å of the sum of their covalent radii but not across four-membered rings, and their means are over the atoms. The mean bond length averages each kind of bond's median. The formation energy is from the elements' crystals and molecules, whose runs had their own cutoff and k-meshes, with no correction. The electrons' responses are plain r²SCAN's. The spectrum is of independent electrons on a finer mesh, with the empty bands raised by HSE06's shift. Tauc's line is fitted where α is 100,000 to 400,000 per cm. The index is at 1550 nm, from that spectrum alone. The index leaves out the defects' absorption, below the Tauc gap or under 0.25 eV in r²SCAN. A nearly gapless cell's index can be a fifth from the others'.", "check_against_measurements": {"summary": "Against measurements on chalcogenide films and glasses, this method's mean error, and its root-mean-square error in a change, were: density 3% low and 4% (32 cases, and 1 with no value); Young's modulus 14% low and 20% (32 cases); index 7% high and 11% (18 cases); dielectric constant κ 4% high and 24% (8 cases, and 2 with no value); Tauc gap 22% low and 29% (27 cases). Over amorphous materials of all sorts, they were 1% high and 2% for 50 bond lengths, and 1% high and 13% for 53 coordination numbers. Between like materials the Tauc gap did no better than predicting no change. There were too few cases to judge dielectric constant κ. No formation energy or thermal conductivity was compared.", "properties": {"density": {"bar": "met", "least_change_taken_as_resolved": "10%"}, "Young's modulus": {"bar": "missed, with an error in a change of 20%, against a bar of 13% and 44% for predicting no change", "least_change_taken_as_resolved": "22%"}, "refractive index": {"bar": "missed, with an error in a change of 11%, against a bar of 3.5% and 22% for predicting no change", "least_change_taken_as_resolved": "13%"}, "mean bond length": {"bar": "missed, with an error in a change of 2.7% among films, against a bar of 2% and 22% for predicting no change", "least_change_taken_as_resolved": "4%"}, "mean coordination number": {"bar": "missed, with an error in a change of 13% (15% among films), against a bar of 10% and 69% for predicting no change", "least_change_taken_as_resolved": "17%"}}, "failed": {"Tauc gap, between like materials": "an error in a change of 29%, against a bar of 9% and 24% for predicting no change"}}, "remarks": ["Tauc's line is fitted to the cells' mean r²SCAN spectrum of independent electrons, raised by that much, where α is 100,000 to 400,000 cm⁻¹."], "density_g_per_cm3": {"mean": 4.334, "standard_error": 0.03, "cells": 6}, "youngs_modulus_gpa": {"mean": 14.236, "standard_error": 0.87, "cells": 6}, "refractive_index": {"mean": 2.749, "standard_error": 0.022, "cells": 4}, "static_dielectric_constant": {"mean": 11.32, "standard_error": 0.434, "cells": 4}, "tauc_gap_ev": {"mean": 1.666, "standard_error": 0.049, "cells": 4}, "mean_coordination": {"mean": 2.42, "standard_error": 0.004, "cells": 6}, "mean_bond_length_angstrom": {"mean": 2.413, "standard_error": 0.0, "cells": 6}, "formation_energy_ev_per_atom": {"mean": -0.058, "standard_error": 0.003, "cells": 6}, "reuss_lower_bound_on_youngs_modulus_gpa": 11.87, "neighbours": {"As": {"As": {"number": 0.097, "median_distance_angstrom": 2.515}, "Se": {"number": 2.925, "median_distance_angstrom": 2.424}}, "Ge": {"Se": {"number": 4.0, "median_distance_angstrom": 2.379}}, "Se": {"As": {"number": 1.417, "median_distance_angstrom": 2.424}, "Ge": {"number": 0.312, "median_distance_angstrom": 2.379}, "Se": {"number": 0.276, "median_distance_angstrom": 2.355}}}, "spectrum": {"note": "Near and below the gap it includes the defect states that so fast a quench leaves.", "photon_energy_ev": [0.7, 1.2, 1.7, 2.2, 2.7, 3.2, 3.7, 4.2, 4.7], "epsilon_2": [0.0, 0.155, 0.316, 1.964, 5.351, 7.746, 8.891, 9.288, 9.088]}, "notes_on_the_results": {"remarks": ["HSE06's highest filled and lowest empty levels at Γ, which may be a defect's, lie 1.80, 1.46, 1.13, 1.68 eV apart in the cells. It puts the six levels on each side of the gap 0.53 eV further apart, on average, than r²SCAN does.", "The cells' own indices are 2.728, 2.698, 2.798, 2.772, and those cells' mean density is 4.344 g/cm³."]}, "run_times": ["melt and quench on a learned NEP in LAMMPS, and an anneal on PET-MAD-S 1.6, 6 runs (97 to 103 atoms): 1,521 to 1,635 s each on 4 vCPUs (AMD EPYC).", "r²SCAN+rVV10 relaxation in VASP, 6 runs (97 to 103 atoms): 594 to 3,934 s each on 16 vCPUs (AMD EPYC).", "r²SCAN response to a field in VASP, 4 runs (97 to 103 atoms): 2,036 to 3,321 s each on 16 vCPUs (AMD EPYC).", "r²SCAN+rVV10 force constants in VASP, 4 runs (97 to 103 atoms): 518 to 1,012 s each on 16 vCPUs (AMD EPYC).", "r²SCAN+rVV10 elastic constants in VASP, 6 runs (97 to 103 atoms): 723 to 3,141 s each on 16 vCPUs (AMD EPYC, Intel Xeon).", "HSE06 levels in VASP, 4 runs (97 to 103 atoms): 224 to 320 s each on 16 vCPUs (AMD EPYC).", "r²SCAN optical spectrum in VASP, 4 runs (97 to 103 atoms): 616 to 1,071 s each on 16 vCPUs (AMD EPYC)."]}